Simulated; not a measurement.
{"material": "amorphous Si₂₁Se₇₉", "nominal_atomic_percent": {"Se": 79.0, "Si": 21.0}, "how_its_cells_were_made": "A learned potential (a NEP) cooled 6 melts of about 100 atoms (starting temperature 1200 K) at 0.7 K/ps, under 0.3 GPa, and another, PET-MAD, annealed them. VASP, in r²SCAN+rVV10 without spin, then relaxed each glass's atoms and volume at 0 K. The melts were cooled under a load, which was chosen to bring six trial glasses near their measured densities. So fast a quench leaves more disorder than a real glass has, and the composition may really crystallise or unmix.", "cell": "Number 1 of 6. One cell's values scatter about the glass's.", "atoms_in_the_cell": {"Se": 79, "Si": 21}, "structure": {"method": "A learned potential's quench, last relaxed in r²SCAN+rVV10 by our DFT code.", "cubic_cell_side_angstrom": 14.594, "positions_angstrom": {"Se": [[0.37, 13.21, 12.41], [5.81, 14.33, 3.23], [5.64, 10.22, 11.78], [7.17, 8.88, 8.33], [8.22, 12.04, 7.63], [2.24, 12.4, 5.8], [14.28, 0.55, 9.19], [11.55, 12.89, 8.3], [2.71, 0.52, 2.2], [1.8, 8.17, 5.22], [3.52, 13.11, 11.26], [13.22, 6.41, 9.97], [12.11, 10.49, 13.05], [13.04, 13.06, 5.12], [13.57, 0.22, 11.34], [0.44, 9.56, 9.37], [11.3, 3.53, 8.71], [14.24, 8.61, 2.17], [7.25, 10.36, 2.74], [6.09, 8.33, 6.29], [4.37, 11.53, 5.35], [2.42, 12.68, 8.18], [3.28, 5.38, 6.62], [0.41, 2.92, 3.37], [12.14, 9.51, 2.95], [0.06, 7.23, 6.52], [2.08, 9.37, 13.06], [0.82, 9.76, 3.84], [6.82, 4.21, 11.31], [5.71, 2.76, 0.18], [6.43, 7.31, 9.85], [9.31, 2.63, 13.66], [8.8, 9.33, 13.24], [3.26, 14.21, 0.1], [9.31, 12.56, 11.33], [8.08, 5.75, 14.55], [4.87, 0.63, 8.59], [12.37, 4.26, 1.02], [9.99, 5.99, 11.46], [4.55, 8.36, 10.82], [5.33, 11.9, 10.21], [1.29, 13.45, 3.11], [1.22, 2.4, 9.19], [12.35, 0.86, 2.35], [10.73, 12.9, 4.66], [3.95, 4.25, 8.59], [11.56, 3.65, 4.76], [9.43, 9.03, 5.27], [8.11, 14.1, 2.76], [0.36, 1.97, 14.24], [5.58, 8.44, 14.55], [10.83, 6.79, 7.49], [13.6, 9.03, 7.54], [9.23, 0.9, 6.56], [10.2, 12.13, 0.92], [10.71, 8.36, 1.49], [6.48, 12.23, 14.48], [12.93, 3.69, 12.14], [11.45, 7.81, 5.44], [3.12, 1.83, 5.8], [7.27, 6.59, 3.42], [8.25, 3.1, 2.75], [10.45, 1.66, 9.91], [8.45, 1.31, 8.75], [10.38, 9.61, 9.75], [0.43, 11.88, 9.06], [3.53, 10.64, 1.73], [5.71, 13.44, 5.41], [6.54, 3.64, 5.91], [1.74, 5.65, 12.04], [12.32, 5.24, 3.16], [3.7, 2.36, 11.74], [13.61, 7.18, 13.63], [6.7, 0.49, 11.87], [13.28, 0.64, 6.01], [4.44, 4.16, 3.16], [8.89, 5.61, 6.79], [2.32, 6.97, 1.01], [0.01, 12.9, 1.15]], "Si": [[6.66, 4.41, 3.77], [8.02, 12.16, 1.58], [3.2, 2.11, 8.07], [0.99, 14.34, 14.31], [5.86, 2.52, 12.52], [9.81, 11.78, 9.26], [10.47, 10.06, 14.59], [11.72, 4.79, 10.54], [13.75, 2.47, 1.52], [1.27, 7.29, 13.58], [10.17, 10.5, 11.83], [7.83, 3.56, 0.57], [8.64, 4.59, 12.65], [7.96, 7.28, 5.5], [3.37, 8.88, 0.3], [5.71, 10.44, 1.07], [9.92, 13.33, 6.78], [4.65, 0.47, 10.87], [13.07, 2.01, 4.18], [4.3, 3.75, 5.4], [14.05, 5.68, 11.96]]}}, "density": {"method": "The volume that VASP's r²SCAN+rVV10 gave after the learned potential's quench.", "known_error": "It was about 4% under the measured density in 32 chalcogenide glasses and films.", "g_per_cm3": 3.65}, "thermal_conductivity": {"method": "Calculated by the harmonic theory of Allen and Feldman, in r²SCAN+rVV10 without spin, by our plane-wave PAW DFT code. That relaxed the cell's atoms again at its volume, to 0.003 eV/Å, and found its force constants by perturbation theory, at 300 eV and Γ. They were interpolated to 4×4×4 wavevectors, with the long-ranged forces of the Born charges. A mode's diffusivity sums its couplings to the others by the heat flux, and we gave that sum's delta function a Gaussian's standard deviation of 0.42 meV, which is four spacings of the lower half of the modes. The modes have Bose–Einstein statistics, and the structure is frozen at every temperature. Anharmonicity, the long free paths of sound waves, any electrons' heat and a film's interfaces are left out.", "known_error": "It usually reads low, and it failed its check on changes. For about 35 chalcogenide glasses and films at room temperature, it gave a median of about 0.75 of the measured value, and 0.6 to 1.15 for eight in ten. Most bulk selenides read about 0.7, as did Ge₂Sb₂Te₅, the best-measured film, while one laboratory's films and two Te-rich glasses mostly read high. It followed the changes among bulk Ge–Ga–Se glasses, but among like tellurides it did worse than assuming none. Other temperatures are unchecked, and many such glasses soften or crystallise below 600 K.", "at_300_k_w_per_m_k": 0.135, "along_x_y_and_z_at_300_k_w_per_m_k": [0.137, 0.109, 0.16], "by_temperature_w_per_m_k": {"100 K": 0.115, "150 K": 0.124, "200 K": 0.129, "250 K": 0.133, "300 K": 0.135, "400 K": 0.138, "500 K": 0.139, "600 K": 0.14}}, "dielectric_response": {"method": "Perturbation theory in r²SCAN+rVV10 by our DFT code, on one shifted k-point, with the ions' part from the harmonic modes at Γ. One soft mode can dominate that part in a cell.", "known_error": "These weren't checked against measurements, and defect levels in a quenched cell's gap can inflate them. In 99 chalcogenide cells the electronic constant was a median 6% above that of a method in VASP, and the static one 9%.", "electronic_dielectric_constant": 5.3, "static_dielectric_constant": 6.46, "mean_born_charges_e": {"Se": -0.59, "Si": 2.22}}, "run_times": ["r²SCAN+rVV10 relaxation, perturbation theory with a field and Allen–Feldman sums in our DFT code (100 atoms): 937 s on 16 vCPUs (AMD EPYC)."]}